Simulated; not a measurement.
{"formula": "UVC2", "space_group": "Pnma", "property": "orbital make-up of the electronic states", "method": {"name": "r²SCAN, with Löwdin's projections of the states", "program": "our DFT code", "known_error": "In our tests on 61 crystals, our DFT code and VASP agreed within 0.05 eV on a centre and 1 point on a share nine times in ten, but another choice of orbitals often changes a share by 10 to 60% of itself, and typically moves a centre by 0.1 eV, or by 0.3 for an early metal's d and 0.7 for a metal's p."}, "notes": ["Our DFT code projects the states on free atoms' orbitals, made orthogonal by Löwdin's method, and our own script averages over energy, so counts and shares are approximate.", "A shell's centre is the mean energy of the middle 80% of its filled states, over all its element's atoms, and its marks are the means around their 10% and 90% points. Its count includes its share of the bonds, so a formally empty shell has one too.", "Energies are from the Fermi level, and states are counted down to −12 eV, or −17 for U 6d, V 3d and C 2p. A shell may have gaps between its marks, so its centre is a mean and needn't be a level. Weight in a distant band can pull a mark far out, and the centre too.", "In reality the 5f states of U are much changed by spin–orbit coupling and by correlation, which are left out, so their figures are only a rough guide.", "Densities of states are of both spins, and are converged to about 5%, except beside narrow peaks and in dips. Those at the Fermi level are averaged over about 0.1 eV, so beside a steep edge they take in its tail.", "The rest of the states lies in shells that aren't named, such as most elements' outer s, or in no orbital, as between the atoms. Most metals' empty p shells aren't projected on, so their neighbours' counts and shares take in part of that weight.", "The d shell of U is wide enough to take in part of the neighbours' states, so its weight in the filled states and at the Fermi level can be too high.", "The remaining notes are on the crystal's structure and ground state.", "In our tests against measurement, r²SCAN bound uranium's carbides too weakly, by 0.05 to 0.3 eV per atom, and most where they have least carbon.", "DFT can miss strong correlation in the 5f bands of uranium, so the real states at the Fermi level may be quite different."], "values": {"filled_shells": {"U 6d": {"electrons_per_atom": 2.8, "centre_eV": null, "lower_mark_eV": null, "upper_mark_eV": -1.1}, "U 5f": {"electrons_per_atom": 2.7, "centre_eV": -1.49, "lower_mark_eV": -4.4, "upper_mark_eV": -0.2}, "V 3d": {"electrons_per_atom": 3.7, "centre_eV": -2.56, "lower_mark_eV": -6.4, "upper_mark_eV": -0.5}, "C 2p": {"electrons_per_atom": 3.0, "centre_eV": -3.24, "lower_mark_eV": -5.0, "upper_mark_eV": -1.6}}, "states_at_the_fermi_level_per_eV_per_atom": 0.79, "mean_states_per_eV_per_atom_in_ranges_from_the_fermi_level": {"−1.5 to 0 eV": 0.6, "−0.3 to 0 eV": 0.74, "0 to 0.3 eV": 1.04, "0 to 1.5 eV": 1.74}, "shares_at_the_fermi_level_percent": {"U 5f": 62, "V 3d": 26, "U 6d": 6, "C 2p": 4, "the rest": 2}, "states_at_the_fermi_level_per_eV_per_atom_of_its_element": {"U 6d": 0.2, "U 5f": 1.95, "V 3d": 0.84, "C 2p": 0.063}}, "structure": {"cell": {"a": 5.549, "b": 3.193, "c": 10.739}, "sites": [["U", "4c", 0.0788, 0.25, 0.1417], ["V", "4c", 0.4205, 0.25, 0.8999], ["C", "4c", 0.1665, 0.25, 0.7544], ["C", "4c", 0.2337, 0.25, 0.4906]], "relaxed_in": "r²SCAN", "starting_structure": "a calculated one from the Materials Project"}, "ground_state": {"method": "r²SCAN", "program": "our DFT code", "energy_above_hull_meV_per_atom": 0, "magnetic_order": "none"}, "notes_on_the_results": {"notes": ["Part of U 6d lies far down, among the s bands, which pull its lower mark down to −10.8 eV, and can pull its centre too, which comes out at −4.64 eV, so neither is given as a value.", "Within 1.5 eV of the Fermi level the density of states, per eV and atom and averaged over about 0.1 eV, is highest (2.78) at +0.95 eV. It stays above half of that from +0.33 to +1.38 eV. Within 1.5 eV of the Fermi level it is lowest (0.38) at −1.20 eV."]}, "run_times": {"this_property": ["Our DFT code, r²SCAN single point with density of states (16 atoms, 308 k-points, 1,512-point k-mesh for the density of states): 45 s on 16 vCPUs (AMD EPYC)."]}}